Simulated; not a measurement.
{"formula": "Sr8IrGa2", "space_group": "C2/m", "property": "relaxed structure and formation energy", "method": {"name": "r²SCAN", "program": "dft", "known_error": "On alloys and other crystals with few anions or none in our tests, it missed measured formation enthalpies by 0.05 eV per atom and volumes by 1.5% on average. Its competing phases and elements may have used any of our builds. Put on one zero, their energies agreed within 0.13 meV per atom in nine of ten, but about one magnetic run in fifty ended in another state."}, "notes": ["A learned potential took the relaxation's first steps, and DFT finished it. No distortion of lower symmetry was looked for, except any that an order of spins or orbitals brings, so the crystal may be unstable against one.", "The values with spin–orbit coupling rest on a further run, with no atom moved. All the others leave it out.", "The hull is built from a list of measured and predicted phases of these elements, in the same method. Most of those were relaxed by a learned potential and then loosely by DFT, which in a few left the potential's cell as it was.", "In our tests the cohesive energies of 22 transition metals missed by 0.4 eV per atom on average, and a compound carries its elements' errors in proportion.", "The states at the Fermi level are averaged over about 0.1 eV.", "A label such as Sr1 counts that element's sites, in the structure's order.", "The formation energy is relative to fcc Sr (ferromagnetic in r²SCAN, unlike the real metal; the moments lower that metal by about 8 meV per Sr atom), fcc Ir and α-Ga.", "Our list of phases has no other structure of this formula, so none was compared."], "structure": {"cell": {"a": 19.716, "b": 5.592, "c": 7.527, "beta": 106.47}, "sites": [["Sr", "4i", 0.0913, 0, 0.4104], ["Sr", "4i", 0.1542, 0, 0.9553], ["Sr", "4i", 0.2867, 0, 0.6921], ["Sr", "4i", 0.4685, 0, 0.1935], ["Ir", "2a", 0, 0, 0], ["Ga", "4i", 0.3141, 0, 0.2842]], "relaxed_in": "r²SCAN", "before_relaxation": {"source": "a calculated one from the Alexandria database", "space_group": "C2/m", "cell": {"a": 19.848, "b": 5.638, "c": 7.538, "beta": 106.5}, "sites": [["Sr", "4i", 0.0906, 0, 0.4121], ["Sr", "4i", 0.1537, 0, 0.9562], ["Sr", "4i", 0.2871, 0, 0.6913], ["Sr", "4i", 0.4692, 0, 0.1957], ["Ir", "2a", 0, 0, 0], ["Ga", "4i", 0.3149, 0, 0.2832]]}}, "values": {"formation_energy_eV_per_atom": -0.189, "energy_above_hull_meV_per_atom": 99, "cohesive_energy_eV_per_atom": 2.66, "band_gap_eV": 0.0, "states_at_fermi_level_per_eV_per_atom": 0.87, "unenhanced_sommerfeld_coefficient_mJ_per_K2_per_mol_of_atoms": 2.05, "density_g_per_cm3": 4.31, "volume_Å3_per_atom": 36.17, "magnetic_order": "none", "formation_energy_with_spin_orbit_eV_per_atom": -0.182, "band_gap_with_spin_orbit_eV": 0.0, "states_at_fermi_level_with_spin_orbit_per_eV_per_atom": 0.85, "dimensions_of_bonding": 3, "is_polar": false, "nearest_neighbours_Å": {"Sr–Ir": 3.1, "Sr–Ga": 3.26}, "neighbours": {"Sr1": "1 Ir at 3.10 Å, 7 Sr at 3.76 to 3.96 Å and 2 Ga at 3.76 Å", "Sr2": "1 Ir at 3.15 Å, 3 Ga (1 at 3.41 and 2 at 3.48 Å) and 7 Sr at 3.66 to 3.96 Å", "Sr3": "3 Ga (1 at 3.26 and 2 at 3.46 Å) and 8 Sr at 3.70 to 3.99 Å", "Sr4": "2 Ir at 3.29 Å, 1 Ga at 3.30 Å and 5 Sr (1 at 3.48, 2 at 3.66 and 2 at 3.76 Å)", "Ir": "8 Sr (2 at 3.10, 2 at 3.15 and 4 at 3.29 Å) [cube]", "Ga": "9 Sr at 3.26 to 3.76 Å"}, "lowest_mixture_of_other_formulas": [{"formula": "Sr6Ir", "space_group": "Pnma", "share_of_atoms": 0.601, "formation_energy_eV_per_atom": -0.158, "structure_is_from": "Alexandria"}, {"formula": "Sr8Ga7", "space_group": "P2_13", "share_of_atoms": 0.379, "formation_energy_eV_per_atom": -0.481, "structure_is_from": "the Materials Project"}, {"formula": "Sr2IrGa", "space_group": "R3m", "share_of_atoms": 0.02, "formation_energy_eV_per_atom": -0.507, "structure_is_from": "OQMD"}], "energy_above_that_mixture_meV_per_atom": 99}, "notes_on_the_results": {"notes": ["The relaxation ended with a net 0.12 μB in its cell of 11 atoms, which counts as only a trace, so the final run had no spin."]}, "run_times": {"relaxation_and_ground_state": ["The learned potential PET-MAD, first guess at the structure, which DFT may not use (11 atoms): 14 s on 4 vCPUs (AMD EPYC).", "r²SCAN single point, 2 runs (11 atoms): 22 s (100 k-points, light settings) and 58 s (24 k-points, spin-polarised) on 4 vCPUs (Intel Xeon).", "r²SCAN single point (11 atoms, 100 k-points, spin-polarised, light settings): 10 s on 16 vCPUs (AMD EPYC).", "r²SCAN relaxation, 3 runs (11 atoms): from 13 s (243 k-points, 4 steps) to 68 s (120 k-points, spin-polarised, 8 steps) on 16 vCPUs (AMD EPYC), summing to 2.4 min.", "r²SCAN single point with band energies (11 atoms, 120 k-points, bands at 164 k-points): 14 s on 16 vCPUs (AMD EPYC).", "r²SCAN single point with density of states (11 atoms, 48 k-points, 384-point k-mesh for the density of states): 10 s on 16 vCPUs (AMD EPYC).", "r²SCAN+SOC single point with density of states (11 atoms, 48 k-points, 384-point k-mesh for the density of states): 34 s on 16 vCPUs (AMD EPYC).", "Together these used 63 vCPU-minutes."]}}